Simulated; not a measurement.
{"formula": "C4H5O4NS", "space_group": "P-1", "property": "relaxed structure and formation energy", "method": {"name": "r²SCAN+rVV10", "program": "dft", "known_error": "On molecular and organic crystals with hydrogen in our tests, none with a Hubbard U, it put 14 formation energies 0.1 eV per atom below their measured enthalpies, and made volumes 5% too small, on average. Its competing phases and elements may have used any of our builds. Put on one zero, their energies agreed within 0.13 meV per atom in nine of ten, but about one magnetic run in fifty ended in another state."}, "notes": ["The hull is built from a list of measured and predicted phases of these elements, in the same method. Most of those were relaxed by a learned potential and then loosely by DFT, which in a few left the potential's cell as it was.", "The formation energy leaves out zero-point energy, which matters with so much hydrogen, and in our tests those of compounds rich in N–H bonds lay 0.06 to 0.19 eV per atom below their measured enthalpies.", "The cohesive energy is relative to free atoms, and not to free molecules.", "An organic compound can lie far above the hull and still keep, since its bonds change only over high barriers.", "A label such as C1 counts that element's sites, in the structure's order.", "The formation energy is relative to graphite, H₂ molecules, O₂ molecules, N₂ molecules and orthorhombic S₈.", "Another structure of this formula may hold other molecules, as an isomer does, and then isn't a form of the same compound.", "In a crystal of molecules, the gap in r²SCAN+rVV10 was typically 35 to 45% narrower than by G₀W₀ in our tests."], "structure": {"cell": {"a": 6.135, "b": 7.371, "c": 7.602, "alpha": 61.88, "beta": 74.1, "gamma": 77.75}, "sites": [["C", "2i", 0.1378, 0.2514, 0.2685], ["C", "2i", 0.2183, 0.4475, 0.1167], ["C", "2i", 0.2676, 0.5863, 0.1644], ["C", "2i", 0.3187, 0.8005, 0.0256], ["H", "2i", 0.0744, 0.0635, 0.5858], ["H", "2i", 0.1872, 0.9077, 0.0666], ["H", "2i", 0.2184, 0.4902, 0.9598], ["H", "2i", 0.3247, 0.8319, 0.8697], ["H", "2i", 0.4803, 0.8254, 0.0413], ["O", "2i", 0.0515, 0.1405, 0.2304], ["O", "2i", 0.2414, 0.2822, 0.7165], ["O", "2i", 0.2674, 0.5387, 0.3635], ["O", "2i", 0.4467, 0.7608, 0.5509], ["N", "2i", 0.149, 0.1957, 0.4671], ["S", "2i", 0.3207, 0.2994, 0.5155]], "relaxed_in": "r²SCAN+rVV10", "before_relaxation": {"source": "a measured one from the Crystallography Open Database", "space_group": "P-1", "cell": {"a": 6.331, "b": 7.472, "c": 7.715, "alpha": 62.55, "beta": 73.17, "gamma": 77.87}, "sites": [["C", "2i", 0.1355, 0.2528, 0.2729], ["C", "2i", 0.2126, 0.4488, 0.1251], ["C", "2i", 0.2622, 0.5817, 0.1748], ["C", "2i", 0.3131, 0.7939, 0.043], ["H", "2i", 0.074, 0.0854, 0.5739], ["H", "2i", 0.2043, 0.883, 0.0882], ["H", "2i", 0.2294, 0.4813, 0.9863], ["H", "2i", 0.3109, 0.8256, 0.908], ["H", "2i", 0.4573, 0.8107, 0.0477], ["O", "2i", 0.0457, 0.148, 0.2357], ["O", "2i", 0.2523, 0.2708, 0.7119], ["O", "2i", 0.2623, 0.5298, 0.3744], ["O", "2i", 0.4516, 0.7534, 0.5663], ["N", "2i", 0.1579, 0.1921, 0.4656], ["S", "2i", 0.3238, 0.2977, 0.5104]]}}, "values": {"formation_energy_eV_per_atom": -0.515, "energy_above_hull_meV_per_atom": 266, "cohesive_energy_eV_per_atom": 4.63, "band_gap_eV": 3.89, "gap_is_direct": false, "least_direct_gap_eV": 3.94, "density_g_per_cm3": 1.87, "volume_Å3_per_atom": 9.67, "magnetic_order": "none", "dimensions_of_bonding": 0, "is_polar": false, "nearest_neighbours_Å": {"H–N": 1.05, "C–H": 1.08, "C–O": 1.23, "C–C": 1.35, "O–S": 1.42}, "neighbours": {"C1": "1 O at 1.23 Å, 1 N at 1.38 Å and 1 C at 1.44 Å", "C2": "1 H at 1.08 Å and 2 C at 1.35 and 1.44 Å (C–C–C 123°)", "C3": "2 C at 1.35 and 1.47 Å and 1 O at 1.38 Å", "C4": "3 H at 1.09 Å and 1 C at 1.47 Å", "H1": "1 N at 1.05 Å, facing 1 O at 1.65 Å (N–H···O 178°)", "H2, H3, H4 and H5": "1 C at 1.08 to 1.09 Å", "O1": "1 C at 1.23 Å", "O2 and O4": "1 S at 1.42 to 1.43 Å", "O3": "1 C at 1.38 Å and 1 S at 1.61 Å (C–O–S 118°)", "N": "1 H at 1.05 Å, 1 C at 1.38 Å and 1 S at 1.63 Å (C–N–S 121°)", "S": "3 O (1 at 1.42, 1 at 1.43 and 1 at 1.61 Å, the nearest two 120° apart) and 1 N at 1.63 Å"}, "lowest_mixture_of_other_formulas": [{"formula": "NH4HCO3", "space_group": "Pccn", "share_of_atoms": 0.667, "formation_energy_eV_per_atom": -0.965, "structure_is_from": "the Materials Project"}, {"formula": "C", "share_of_atoms": 0.167}, {"formula": "CO2", "space_group": "Pa-3", "share_of_atoms": 0.1, "formation_energy_eV_per_atom": -1.384, "structure_is_from": "the Materials Project"}, {"formula": "S", "share_of_atoms": 0.067}], "energy_above_that_mixture_meV_per_atom": 266}, "measured": ["Measured at 150 K: a = 6.331 Å, b = 7.472 Å, c = 7.715 Å, α = 62.55°, β = 73.17° and γ = 77.87° (Velaga et al., Chemical Communications, 2010; COD 7111634). The relaxed volume is 6.0% smaller. In the measured cell, the relaxed fractional coordinates put every atom but H within 0.12 Å of its measured place, and every H within 0.27 Å. A measured place of H is often rough, above all where it was found with X-rays, which hardly see H and put it too near the atom that it is bonded to.", "Measured: volume 10.29 Å³/atom (150 K, diffraction)."], "notes_on_the_results": {"notes": ["DFT reaches this structure both by itself and after a learned potential has taken the relaxation's first steps. No distortion of lower symmetry was looked for, except any that an order of spins or orbitals brings, so the crystal may be unstable against one.", "Its volume ends 6% smaller than in the measured structure from which it began. The calculation leaves out thermal and zero-point expansion.", "The strongest bonds, judged by their lengths, form separate C₄H₅O₄NS groups, and the shortest contact between those is H–O at 1.65 Å. Between atoms other than H it is O–N at 2.70 Å.", "Another structure of this formula, in space group P2_1/c, lies 3 meV per atom above the crystal, which counts as a tie, and its volume is about 9% larger.", "No moments survive from a start with parallel spins.", "The band gap is indirect, from Γ to the zone-boundary point k = (0.5, 0, 0.5). The least direct gap lies at a point near k = (0.06, −0.13, 0.21). Here k is in the reciprocal axes of the conventional cell."]}, "run_times": {"relaxation_and_ground_state": ["The learned potential PET-MAD, first guess at the structure, which DFT may not use (30 atoms): 22 s on 4 vCPUs (AMD EPYC).", "r²SCAN+rVV10 single point, 2 runs (30 atoms, 36 k-points, spin-polarised): 10 to 11 s each on 16 vCPUs (AMD EPYC).", "r²SCAN+rVV10 relaxation, 5 runs (30 atoms): from 6 s (36 k-points, 2 steps) to 30 s (36 k-points, 20 steps) on 16 vCPUs (AMD EPYC), summing to 84 s.", "r²SCAN+rVV10 single point with band energies, 2 runs (30 atoms, 36 k-points): 8 s (bands at 54 k-points) and 12 s (bands at 155 k-points) on 16 vCPUs (AMD EPYC).", "Together these used 35 vCPU-minutes."]}}